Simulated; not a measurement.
{"formula": "HfTi2NbC4", "space_group": "P2/m", "property": "plasma frequency and Fermi velocity", "method": {"name": "r²SCAN", "program": "The DFT code and BoltzTraP2 26.3.1", "known_error": "In our tests on 28 metals, its plasma frequencies missed the measured ones by 13% in the median and were mostly too high, most of all in the magnets Fe and FeSn, at 1.7 and 2.6 times the measured."}, "notes": ["BoltzTraP2 interpolated the bands from 1743 irreducible k-points. The sums over the Fermi surface are at 300 K, without spin–orbit coupling. The plasma frequency is Drude's, unscreened. All electrons are taken to have one mean free path λ, which isn't calculated. Correlations that make electrons heavier are left out."], "values": {"plasma_frequency_eV": 5.13, "rms_fermi_velocity_1e5_m_per_s": 7.1, "resistivity_times_mean_free_path_1e-16_ohm_m2": 13.4, "lowest_plasma_frequency_eV": 5.05, "highest_plasma_frequency_eV": 5.24, "resistivity_times_mean_free_path_along_best_axis_1e-16_ohm_m2": 12.9, "resistivity_times_mean_free_path_along_worst_axis_1e-16_ohm_m2": 13.7}, "structure": {"cell": {"a": 5.431, "b": 3.15, "c": 5.459, "beta": 109.51}, "sites": [["Hf", "1a", 0, 0, 0], ["Ti", "1e", 0.5, 0.5, 0], ["Ti", "1g", 0.5, 0, 0.5], ["Nb", "1f", 0, 0.5, 0.5], ["C", "2m", 0.2571, 0, 0.7487], ["C", "2n", 0.2595, 0.5, 0.2573]], "relaxed_in": "r²SCAN", "starting_structure": "a calculated one from the Alexandria database"}, "ground_state": {"method": "r²SCAN", "program": "dft", "energy_above_hull_meV_per_atom": 27, "magnetic_order": "none"}, "notes_on_the_results": {"notes": ["The plasma frequency is 5.24 eV at 13° from [10−1], 5.10 at 13° from [101] and 5.05 along b, with a root mean square of 5.13. On their own k-mesh, these sums have 0.22 states per eV and atom at the Fermi level.", "The resistivity times λ is 12.9 × 10⁻¹⁶ Ω m² at 18° from a, 13.5 at 18° from the normal to the ab plane and 13.7 along b, with a harmonic mean of 13.4."]}, "run_times": {"this_property": ["r²SCAN single point with band energies, 5 runs (8 atoms, 490 k-points): from 8 s (bands at 320 k-points) to 17 s (bands at 1,743 k-points) on 16 vCPUs (AMD EPYC), summing to 53 s.", "BoltzTraP2, band interpolation and Boltzmann transport, 3 runs (8 atoms): from 8 s (4 bands, 241 irreducible k-points) to 16 s (5 bands, 1,743 irreducible k-points) on 4 vCPUs (Intel Xeon), summing to 34 s.", "Together these used 16 vCPU-minutes."]}}